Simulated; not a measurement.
{"formula": "Nb6RuIr", "space_group": "Pm-3", "property": "electric field gradients and quadrupole couplings", "method": {"name": "r²SCAN", "program": "dft", "known_error": "In our tests on 74 crystals, 83 quadrupole couplings of various elements lay typically 10% from the measured ones, and within 25% four times in five, though small ones can be far off."}, "notes": ["The gradients are for atoms at rest. Vzz is the tensor's principal value of largest size. A coupling is the size of eQVzz/h, for the isotope's tabulated quadrupole moment Q (Stone, IAEA, INDC(NDS)-0833, 2021).", "Spin–orbit coupling is left out, which can move the gradients at and beside Ir. In our tests it moved some heavy elements' by next to nothing, and Bi's in Bi₂Se₃ by over half."], "structure": {"cell": {"a": 5.146}, "sites": [["Nb", "6f", 0.2493, 0, 0.5], ["Ru", "1a", 0, 0, 0], ["Ir", "1b", 0.5, 0.5, 0.5]], "relaxed_in": "r²SCAN", "starting_structure": "a calculated one from the Open Quantum Materials Database"}, "values": {"sites": {"Nb": {"Vzz_1e21_V_per_m2": 10.0, "asymmetry": 0.05, "Vzz_axis": "along ⟨100⟩ (towards a neighbouring Nb)", "isotope": "93Nb", "quadrupole_coupling_size_MHz": 77.6, "highest_NQR_line_MHz": 12.9}, "Ru": {"Vzz_1e21_V_per_m2": 0.0}, "Ir": {"Vzz_1e21_V_per_m2": 0.0}}}, "ground_state": {"method": "r²SCAN", "program": "dft", "energy_above_hull_meV_per_atom": 0, "magnetic_order": "none"}, "notes_on_the_results": {"notes": ["Among the atoms of Nb, Vzz lies along 3 different directions.", "By Löwdin's projections, Nb's d orbitals hold 4.30 electrons, and dxy + dx²−y² − (dxz + dyz)/2 − dz² is −0.38, with z along the axis of Vzz. These counts move charge from anions to cations, so they compare only between sites with like neighbours, and to about 0.03 electron. A positive imbalance makes Vzz more positive, but uneven p orbitals, which aren't counted, often outweigh it."]}, "run_times": {"this_property": ["r²SCAN single point with electric field gradients (8 atoms, 2,662 k-points): 9 s on 16 vCPUs (AMD EPYC).", "r²SCAN single point with electric field gradients (8 atoms, 1,372 k-points): 18 s on 4 vCPUs (AMD EPYC).", "r²SCAN single point (8 atoms, 686 k-points): 13 s on 4 vCPUs (AMD EPYC).", "Together these used 4.5 vCPU-minutes."]}}